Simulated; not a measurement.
{"formula": "RbRe3Br10", "space_group": "C2/m", "property": "spin–orbit splittings at the band edges", "method": {"name": "r²SCAN with spin–orbit coupling", "program": "dft", "known_error": "In our tests on 11 semiconductors with no atom heavier than tellurium, r²SCAN's split-off energies were typically 5% under the measured ones (in Carrier and Wei, arXiv:cond-mat/0403409), while its gaps are usually too narrow, and its spin splittings have had only one test against measurement (Sakano et al., arXiv:1205.3005)."}, "notes": ["The bands, and so the gap, were made self-consistent with spin–orbit coupling, with no atom moved.", "The crystal has an inversion, which with time reversal keeps every level twofold, so no band's spins are split.", "Coordinates of k are in the reciprocal axes of the conventional cell."], "caution": "The crystal's structure or ground state is in some doubt; see the notes after the results.", "values": {"r²SCAN_gap_without_the_coupling_eV": 1.04, "r²SCAN_gap_with_the_coupling_eV": 1.02, "valence_top_at": "near k = (0.58, 0.33, 0.33)", "conduction_bottom_at": "zone-boundary point k = (1, 0, 0)", "valence_spin_splitting_meV": 0, "valence_spin_splitting_coefficient_α_eV_Å": 0, "conduction_spin_splitting_meV": 0, "conduction_spin_splitting_coefficient_α_eV_Å": 0}, "structure": {"cell": {"a": 14.576, "b": 10.967, "c": 10.185, "beta": 92.38}, "sites": [["Rb", "4g", 0, 0.2139, 0], ["Re", "4i", 0.2363, 0, 0.8147], ["Re", "8j", 0.2016, 0.3899, 0.3702], ["Br", "4i", 0.071, 0, 0.7447], ["Br", "4i", 0.1579, 0, 0.053], ["Br", "4i", 0.3588, 0, 0.4311], ["Br", "4i", 0.3732, 0, 0.9685], ["Br", "8j", 0.0446, 0.3442, 0.2952], ["Br", "8j", 0.1572, 0.1611, 0.4949], ["Br", "8j", 0.2361, 0.2331, 0.8197]], "relaxed_in": "r²SCAN+rVV10", "starting_structure": "a calculated one from the Materials Project"}, "ground_state": {"method": "r²SCAN+rVV10", "program": "dft", "energy_above_hull_meV_per_atom": 18, "magnetic_order": "none"}, "notes_on_the_results": {"notes": ["Without the coupling, the valence edge at the zone-boundary point k = (0.5, 0.5, −0.5) has three levels within 223 meV. With it, the second pair of levels there lies 170 meV lower than the first, and the third 275 meV lower. The closest fit to one threefold level has a split-off energy of 123 meV. That doesn't count as a value, since without the coupling another level lies only 115 meV beyond them, and may be among those pairs.", "Without the coupling, the conduction edge isn't a threefold level that lies clear of the other bands, so it gets no split-off energy.", "The remaining notes are on the crystal's structure and ground state.", "At its size, the gap in r²SCAN+rVV10 is typically 20 to 40% too narrow, by our tests, and can be under half the real one."]}, "run_times": {"this_property": ["r²SCAN single point (28 atoms, 18 k-points): 22 s on 4 vCPUs (AMD EPYC).", "r²SCAN single point (28 atoms, 48 k-points): 14 s on 16 vCPUs (AMD EPYC).", "r²SCAN single point with band energies, 3 runs (28 atoms, 18 k-points): from 16 s (bands at 30 k-points) to 22 s (bands at 43 k-points) on 16 vCPUs (AMD EPYC), summing to 59 s.", "r²SCAN+SOC single point with band energies (28 atoms, 18 k-points, with a search for the band edges over many further k-points): 51 s on 16 vCPUs (AMD EPYC).", "Together these used 35 vCPU-minutes."]}}